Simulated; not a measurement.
{"material": "amorphous SiO₂/largely crystalline HfO₂ with an oxide layer of 75% Dy and 25% Ca", "family": "dipole layers between amorphous silica and largely crystalline hafnia", "design": {"dopant": "Ca", "codopant": "Dy", "share": 75}, "added_cations_1e14_per_cm2": {"Ca": 1.81, "Dy": 5.44}, "method": "Learned potentials made this structure. NEP89 quenched the two films, and PET-MAD relaxed them, and then, with every mass set to 25 u, melted the middle of the stack at 5000 K, held it at 3200 K for 4.5 ps, cooled it to 1400 K in 9 ps and then to 100 K, and relaxed it. r²SCAN in our DFT code at 500 eV (PAW, Γ point, dipole correction) then relaxed it for up to 12 steps, towards 0.12 eV/Å. Atoms tagged 0 stayed where the potentials put them, and those tagged 2 moved as one body. The undoped stacks' and crystalline oxides' values were calculated beforehand in our DFT code, with the same PAW files. A threshold shift is the vacuum step of a blank, which is the same stack with a layer of HfO₂, less this stack's. The learned potential is poor for open 4f shells, so it melted Y in place of Dy, and only the DFT relaxation tells the two apart. There Dy is trivalent, with its 4f electrons held in the core, so their levels are left out of the gap.", "check_against_measurements": "This method missed its check: for six elements, differences between mean shifts were 0.32 V off, where 0.25 was allowed and predicting no change gives 0.44. That supports a large change's direction, and not its size. The other quantities are unchecked. No measured shift was compared for Ca. Measured with Dy alone, in other stacks: about −0.25 V from a 1 nm cap, of which an unknown share reached the interface (Van Elshocht et al., Journal of Vacuum Science and Technology B 27, 209, 2009).", "limits": "There is no silicon channel, gate metal or fixed charge, and the layer was put at the interface by hand. The potentials have no explicit long-range electrostatics. PET-MAD's energies favour large dipoles more than r²SCAN's do, so it probably exaggerates differences between layers. The slab's free faces can set its gap. The melt's height is fixed by an assumed volume for each oxide, which the added thickness mostly repeats.", "note": "This is one small glass. Its step scatters from glass to glass by 0.6 to 1.2 V, depending on the layer, so only the mean of many is a prediction. A state's shares are as our DFT code divides it among the atoms, and another division would give other shares.", "caution": "Some of these results are doubtful; see the notes after them.", "zero_of_the_shifts": "The blank only adds HfO₂ to HfO₂, which should shift nothing, yet its vacuum step lies 0.26 ± 0.05 V from that of the stack with no layer, for an unknown cause. So the zero of these shifts is unsure by about that much, and those from the blank were mostly more negative than the measured ones.", "threshold_shift_of_all_cells_V": {"mean": -0.595, "standard_error": 0.078, "cells": 128, "mean_from_the_stack_with_no_layer": -0.33}, "r2SCAN": {"vacuum_step_hafnia_less_silica_eV": -1.29, "slab_gap_eV": 4.472, "highest_filled_state_shares": {"O": 0.95, "Si": 0.02, "Hf": 0.0, "Ca": 0.0, "Dy": 0.03}, "lowest_empty_state_shares": {"O": 0.44, "Si": 0.01, "Hf": 0.47, "Ca": 0.0, "Dy": 0.07}, "threshold_shift_V": 0.013, "largest_force_left_eV_per_angstrom": 0.049, "dopants": {"Ca": {"effective_coordination_number": 5.52, "oxygen_bond_angstrom": 2.395, "share_of_its_oxygens_on_Si": 0.73, "share_of_its_oxygens_on_Hf": 0.36}, "Dy": {"effective_coordination_number": 4.92, "oxygen_bond_angstrom": 2.242, "share_of_its_oxygens_on_Si": 0.67, "share_of_its_oxygens_on_Hf": 0.38}}, "Si_O_Si_bridges": 40, "oxygens_on_one_Si": 16, "O_O_bonds": 0}, "structure_from_the_learned_potentials": {"cell_angstrom": [10.5, 10.5, 29.0], "elements": "O O O O O O Si O Si Si Si O O O O O Si Si Si O O O O O O Si Si Si O O O Si O O O O Si O O O O Si O O O O Si Si O O Si Si O O Si O O O O O Si Si Si Si O O O Si O O O Si O O Hf O O Hf Hf Hf O O O Hf O O O O Hf O O O Hf O O Hf O O O O Hf O Hf O O Hf O O O O O O Hf Hf Hf O Hf Hf O O O Hf Hf O Hf O O O Hf O Hf O O O O O O O O Hf Hf O O Hf Ca O O Dy O O O Dy O Dy Dy Ca O O O Dy O Dy O", "tags": "0100011001001011101011011001110111101000011011110111000011000001101010102222111211211221221221212221112212222111221111111222111212112121212222111111111111111111111", "positions_angstrom": [[2.609, 7.785, 8.189], [5.97, 8.098, 11.42], [5.663, 5.964, 8.406], [4.306, 8.141, 6.24], [8.296, 1.01, 6.077], [8.465, 8.705, 11.878], [9.128, 2.382, 10.974], [8.242, 5.737, 7.4], [5.286, 4.387, 8.339], [1.752, 5.608, 10.882], [10.488, 8.053, 6.354], [6.395, 3.799, 7.33], [4.123, 0.318, 13.112], [2.153, 3.563, 5.62], [5.356, 3.751, 9.807], [1.057, 9.616, 9.622], [0.275, 0.271, 14.828], [8.825, 5.439, 5.914], [1.25, 8.091, 9.039], [3.838, 4.085, 7.677], [5.286, 0.536, 10.624], [1.671, 10.15, 14.146], [0.274, 1.742, 5.91], [7.527, 2.51, 10.716], [7.45, 8.196, 14.416], [6.728, 1.001, 6.407], [0.624, 3.317, 6.155], [3.292, 5.638, 14.988], [7.727, 7.111, 9.682], [9.477, 2.724, 12.495], [6.477, 1.127, 8.035], [5.962, 0.056, 9.211], [0.123, 1.856, 14.704], [4.601, 6.278, 14.176], [6.624, 4.758, 11.901], [6.797, 8.0, 7.424], [0.825, 3.311, 9.233], [1.538, 8.068, 5.836], [9.853, 0.628, 8.105], [2.889, 5.972, 6.165], [6.051, 10.086, 5.983], [8.681, 8.779, 13.506], [1.343, 1.767, 9.379], [4.785, 4.361, 5.26], [6.782, 0.773, 13.058], [1.866, 4.383, 9.849], [5.402, 0.94, 12.243], [0.259, 0.534, 9.441], [9.567, 6.902, 5.616], [9.893, 3.419, 9.979], [3.342, 10.39, 14.5], [7.356, 8.397, 10.685], [9.976, 4.324, 5.585], [4.895, 9.647, 8.305], [7.15, 6.618, 8.218], [6.222, 2.207, 5.423], [9.726, 0.878, 10.648], [1.138, 7.062, 10.291], [7.487, 4.775, 5.151], [0.604, 3.731, 7.709], [3.409, 4.463, 6.143], [5.507, 8.925, 6.986], [6.265, 3.812, 5.709], [6.232, 3.415, 11.147], [1.829, 6.173, 14.537], [0.049, 7.833, 8.006], [0.771, 5.285, 12.112], [2.859, 7.511, 6.605], [3.152, 6.112, 11.477], [9.984, 9.557, 6.005], [7.256, 9.69, 9.691], [9.77, 0.587, 6.498], [8.815, 3.6, 21.835], [1.822, 8.852, 21.842], [7.066, 10.265, 22.32], [3.566, 1.206, 23.849], [0.046, 2.208, 19.886], [3.533, 0.707, 18.501], [1.791, 3.281, 19.712], [5.317, 2.352, 23.423], [3.326, 4.025, 14.976], [5.282, 7.292, 18.094], [3.571, 8.897, 23.8], [0.07, 0.741, 18.294], [5.248, 4.651, 18.141], [1.818, 6.13, 22.032], [7.068, 6.456, 23.844], [0.071, 4.709, 20.188], [7.067, 5.015, 22.318], [1.818, 3.602, 21.837], [6.894, 1.764, 16.053], [5.32, 3.598, 21.836], [3.567, 10.264, 22.323], [8.807, 4.942, 18.281], [8.817, 8.849, 21.838], [6.924, 5.865, 18.361], [0.069, 6.456, 23.846], [5.316, 0.878, 22.034], [7.068, 1.207, 23.844], [7.049, 2.235, 19.572], [0.191, 5.955, 18.454], [10.388, 7.536, 19.692], [8.816, 2.353, 23.42], [3.569, 3.647, 23.794], [1.892, 7.184, 18.25], [1.82, 7.601, 23.424], [1.818, 0.879, 22.034], [0.067, 1.207, 23.847], [3.569, 6.454, 23.845], [1.84, 4.686, 18.243], [3.731, 8.934, 15.077], [3.644, 7.5, 19.977], [0.067, 10.266, 22.323], [3.568, 5.015, 22.318], [8.777, 8.865, 19.758], [8.994, 2.051, 17.954], [5.266, 3.329, 19.719], [3.579, 6.032, 18.528], [6.983, 4.705, 20.156], [2.013, 9.793, 18.155], [8.644, 10.056, 18.15], [5.318, 7.602, 23.42], [1.818, 2.352, 23.422], [0.067, 8.898, 23.798], [5.405, 8.7, 19.654], [3.625, 10.001, 20.159], [5.038, 2.065, 17.964], [8.817, 0.876, 22.032], [1.853, 8.584, 19.737], [5.316, 8.85, 21.835], [7.123, 1.009, 17.945], [7.033, 9.954, 20.246], [5.318, 6.127, 22.03], [3.603, 4.722, 20.17], [7.065, 8.898, 23.795], [1.832, 1.851, 18.132], [7.068, 3.649, 23.796], [7.319, 7.501, 19.485], [0.064, 3.649, 23.793], [0.067, 5.017, 22.319], [8.818, 7.602, 23.423], [8.818, 6.128, 22.032], [0.111, 10.05, 20.061], [8.856, 3.375, 19.642], [1.333, 7.51, 12.82], [10.215, 6.82, 16.739], [3.624, 6.316, 16.439], [5.457, 7.658, 15.76], [3.555, 2.159, 19.982], [7.006, 6.186, 16.388], [9.35, 10.268, 14.019], [0.53, 3.9, 13.794], [5.219, 2.582, 12.145], [8.823, 6.316, 15.224], [4.818, 2.697, 15.924], [1.556, 8.189, 16.252], [3.568, 0.998, 15.667], [0.229, 10.292, 16.356], [5.394, 10.053, 18.119], [5.178, 6.29, 12.067], [9.19, 4.285, 14.662], [8.296, 1.95, 14.225], [9.924, 7.776, 13.856]]}, "structure_after_r2SCAN": {"cell_angstrom": [10.5, 10.5, 29.0], "elements": "O O O O O O Si O Si Si Si O O O O O Si Si Si O O O O O O Si Si Si O O O Si O O O O Si O O O O Si O O O O Si Si O O Si Si O O Si O O O O O Si Si Si Si O O O Si O O O Si O O Hf O O Hf Hf Hf O O O Hf O O O O Hf O O O Hf O O Hf O O O O Hf O Hf O O Hf O O O O O O Hf Hf Hf O Hf Hf O O O Hf Hf O Hf O O O Hf O Hf O O O O O O O O Hf Hf O O Hf Ca O O Dy O O O Dy O Dy Dy Ca O O O Dy O Dy O", "tags": "0100011001001011101011011001110111101000011011110111000011000001101010102222111211211221221221212221112212222111221111111222111212112121212222111111111111111111111", "positions_angstrom": [[2.609, 7.785, 8.189], [5.966, 8.114, 11.349], [5.663, 5.964, 8.406], [4.306, 8.141, 6.24], [8.296, 1.01, 6.077], [8.528, 8.628, 11.754], [9.148, 2.348, 10.922], [8.242, 5.737, 7.4], [5.286, 4.387, 8.339], [1.711, 5.561, 10.809], [10.488, 8.053, 6.354], [6.395, 3.799, 7.33], [4.242, 0.319, 13.062], [2.153, 3.563, 5.62], [5.376, 3.832, 9.847], [1.076, 9.6, 9.617], [0.352, 0.165, 14.512], [8.825, 5.439, 5.914], [1.248, 8.083, 9.03], [3.838, 4.085, 7.677], [5.317, 0.544, 10.581], [1.733, 10.091, 13.789], [0.274, 1.742, 5.91], [7.555, 2.49, 10.62], [7.505, 8.174, 14.263], [6.728, 1.001, 6.407], [0.624, 3.317, 6.155], [3.343, 5.457, 14.608], [7.723, 7.071, 9.675], [9.515, 2.713, 12.421], [6.477, 1.127, 8.035], [5.982, 0.044, 9.19], [0.261, 1.753, 14.551], [4.615, 6.163, 13.821], [6.75, 4.741, 11.893], [6.797, 8.0, 7.424], [0.85, 3.268, 9.209], [1.538, 8.068, 5.836], [9.853, 0.628, 8.105], [2.889, 5.972, 6.165], [6.051, 10.086, 5.983], [8.743, 8.749, 13.371], [1.377, 1.729, 9.348], [4.785, 4.361, 5.26], [6.922, 0.736, 12.917], [1.91, 4.332, 9.797], [5.516, 0.927, 12.187], [0.276, 0.513, 9.428], [9.567, 6.902, 5.616], [9.912, 3.37, 9.92], [3.359, 10.22, 14.303], [7.367, 8.387, 10.632], [9.976, 4.324, 5.585], [4.895, 9.647, 8.305], [7.15, 6.618, 8.218], [6.222, 2.207, 5.423], [9.751, 0.842, 10.633], [1.095, 7.026, 10.244], [7.487, 4.775, 5.151], [0.604, 3.731, 7.709], [3.409, 4.463, 6.143], [5.507, 8.925, 6.986], [6.265, 3.812, 5.709], [6.318, 3.41, 11.141], [1.844, 6.007, 14.286], [0.049, 7.833, 8.006], [0.715, 5.206, 11.999], [2.859, 7.511, 6.605], [3.102, 6.107, 11.379], [9.984, 9.557, 6.005], [7.283, 9.673, 9.633], [9.77, 0.587, 6.498], [8.752, 3.166, 21.352], [1.759, 8.417, 21.359], [7.003, 9.83, 21.837], [3.503, 0.771, 23.366], [-0.037, 1.792, 19.444], [3.431, 0.288, 17.943], [1.719, 2.852, 19.232], [5.254, 1.918, 22.94], [3.318, 3.837, 14.58], [5.242, 6.783, 17.793], [3.508, 8.462, 23.317], [-0.028, 0.336, 17.881], [5.172, 4.113, 17.56], [1.756, 5.695, 21.549], [7.005, 6.021, 23.362], [0.01, 4.29, 19.718], [7.004, 4.58, 21.836], [1.755, 3.167, 21.355], [6.819, 1.56, 15.762], [5.258, 3.164, 21.353], [3.504, 9.83, 21.841], [8.738, 4.504, 17.821], [8.754, 8.414, 21.356], [6.862, 5.421, 17.885], [0.006, 6.021, 23.364], [5.253, 0.443, 21.552], [7.005, 0.772, 23.362], [7.022, 1.798, 19.176], [0.104, 5.532, 18.005], [10.344, 7.099, 19.275], [8.754, 1.918, 22.937], [3.506, 3.212, 23.311], [1.806, 6.733, 17.792], [1.757, 7.166, 22.942], [1.755, 0.444, 21.551], [0.004, 0.772, 23.364], [3.506, 6.019, 23.362], [1.761, 4.249, 17.749], [3.657, 8.702, 14.724], [3.538, 7.071, 19.538], [0.005, 9.831, 21.84], [3.505, 4.58, 21.836], [8.726, 8.415, 19.278], [8.919, 1.636, 17.487], [5.197, 2.87, 19.261], [3.491, 5.616, 18.088], [6.876, 4.277, 19.668], [1.948, 9.333, 17.69], [8.604, 9.627, 17.686], [5.255, 7.167, 22.938], [1.755, 1.917, 22.94], [0.004, 8.463, 23.315], [5.327, 8.288, 19.189], [3.618, 9.585, 19.635], [5.061, 1.534, 17.629], [8.754, 0.442, 21.549], [1.777, 8.143, 19.271], [5.253, 8.415, 21.353], [7.047, 0.578, 17.548], [6.956, 9.537, 19.736], [5.255, 5.692, 21.547], [3.564, 4.284, 19.686], [7.002, 8.463, 23.312], [1.733, 1.421, 17.692], [7.005, 3.214, 23.314], [7.331, 7.043, 18.998], [0.002, 3.214, 23.311], [0.004, 4.582, 21.837], [8.755, 7.167, 22.94], [8.756, 5.694, 21.55], [0.048, 9.62, 19.608], [8.785, 2.952, 19.176], [1.433, 7.519, 12.655], [10.016, 6.585, 16.434], [3.691, 6.059, 16.076], [5.428, 7.532, 15.543], [3.46, 1.736, 19.482], [6.924, 5.912, 15.95], [9.416, 10.257, 13.732], [0.648, 3.813, 13.694], [5.316, 2.569, 12.132], [8.741, 6.147, 14.825], [4.822, 2.524, 15.687], [1.355, 7.874, 15.871], [3.538, 0.707, 15.597], [0.235, 10.013, 15.964], [5.378, 9.469, 17.49], [5.197, 6.213, 11.737], [9.277, 4.091, 14.601], [8.426, 1.92, 14.177], [10.01, 7.764, 13.739]]}, "notes_on_the_results": {"known_limit": "Where our DFT code holds a lanthanide's 4f shell in the core, it uses pslibrary's PAW files with an added f projector. That projector was set by agreement with VASP, so a repeat in VASP isn't wholly independent. "}, "run_times": ["melt and quench of 2 cells with the learned potential PET-MAD, 64 runs (163 atoms): 2,611 to 8,496 s each on 4 vCPUs (AMD EPYC, Intel Xeon).", "r²SCAN relaxation in our DFT code, 128 runs (163 atoms): 133 to 1,072 s each on 16 vCPUs (AMD EPYC, Intel Xeon).", "HSE06 single point in our DFT code, 4 runs (163 atoms): 507 to 1,267 s each on 16 vCPUs (AMD EPYC, Intel Xeon)."]}